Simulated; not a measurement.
{"series": "Loss of Cp from MCp(C4H6) as a radical, in the gas", "what_changes": "the central atom, M", "about": "These values are gathered from the members' own records, and the series may have further members that aren't given here. A pair of members is compared in the methods that have both. The methods disagree on it if two put it in opposite orders, each by more than any stated margin, and it's otherwise too close to tell if one is within that margin. Signs are counted likewise. A percentage is null where the mean size is within the margin. Agreement between methods doesn't show that they're right.", "quantities": [{"quantity": "the reaction's enthalpy at 298 K, in kJ/mol", "methods_and_checks": ["Single points, in Gaussian bases, on PBE0-D3(BJ) structures, with shared vibrational and spin–orbit terms. CCSD(T) is in a triple-zeta basis, with MP2's correction to quadruple zeta. A member may never have been made. The check that follows covers only the members that are marked as within it. On 30 measured transition metals' bond enthalpies (nearly all to F, Cl or methyl, and none of them to Zr or Hf), ωB97M-V is off by a mean of 18 kJ/mol (4.8%), and passes the marks that were set beforehand."], "members": [{"member": "CoCp(C4H6)", "note": "ωB97M-V's reaction energy is 93 kJ/mol below CCSD(T)'s 494 (both electronic), so the main value is unsure. The methods disagree on the spin of Co(C4H6): the broken-symmetry doublet (a mixture of spins, with ⟨S²⟩ = 1.08 in ωB97M-V) is lower in ωB97M(2). Every value is for the quartet. CCSD(T) is unsure for CoCp(C4H6), whose T1 diagnostic is 0.045. CCSD(T) is unsure for Co(C4H6), whose T1 diagnostic is 0.067. Its own record has more doubts.", "ωB97M-V": 382.4, "PBE0-D3(BJ)": 363.2, "r²SCAN-D4": 415.2, "ωB97M(2)": 599.5, "CCSD(T)": 475.4}, {"member": "RhCp(C4H6)", "note": "ωB97M-V's reaction energy is 39 kJ/mol below CCSD(T)'s 479 (both electronic), so the main value is unsure. Its own record has more doubts.", "ωB97M-V": 422.1, "PBE0-D3(BJ)": 427.1, "r²SCAN-D4": 433.0, "ωB97M(2)": 477.8, "CCSD(T)": 461.6}, {"member": "IrCp(C4H6)", "ωB97M-V": 532.9, "PBE0-D3(BJ)": 522.0, "r²SCAN-D4": 497.9, "ωB97M(2)": 564.5, "CCSD(T)": 531.3}], "agreement": {"margin": 4.0, "all methods": {"on_each_member's_sign": {"agree": 3, "disagree": 0}, "on_each_pair's_order": {"agree": 1, "disagree": 2}}, "PBE0-D3(BJ) against ωB97M-V": {"on_each_member's_sign": {"agree": 3, "disagree": 0}, "on_each_pair's_order": {"agree": 3, "disagree": 0}, "mean_difference": -8.37, "mean_absolute_difference_as_percent_of_the_mean_size": 2.6, "mean_absolute_difference_in_changes_between_members_as_percent_of_their_mean_size": 16.1}, "r²SCAN-D4 against ωB97M-V": {"on_each_member's_sign": {"agree": 3, "disagree": 0}, "on_each_pair's_order": {"agree": 3, "disagree": 0}, "mean_difference": 2.9, "mean_absolute_difference_as_percent_of_the_mean_size": 5.9, "mean_absolute_difference_in_changes_between_members_as_percent_of_their_mean_size": 45.0}, "ωB97M(2) against ωB97M-V": {"on_each_member's_sign": {"agree": 3, "disagree": 0}, "on_each_pair's_order": {"agree": 1, "disagree": 2}, "mean_difference": 101.0, "mean_absolute_difference_as_percent_of_the_mean_size": 22.8, "mean_absolute_difference_in_changes_between_members_as_percent_of_their_mean_size": 123.3}, "CCSD(T) against ωB97M-V": {"on_each_member's_sign": {"agree": 3, "disagree": 0}, "on_each_pair's_order": {"agree": 2, "disagree": 1}, "mean_difference": 43.6, "mean_absolute_difference_as_percent_of_the_mean_size": 10.0, "mean_absolute_difference_in_changes_between_members_as_percent_of_their_mean_size": 62.9}}}]}